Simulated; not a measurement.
{"formula": "ZnFeSn2O6", "space_group": "P1", "property": "refractive index and optical absorption", "method": {"name": "r²SCAN+U by independent particles, moved to HSE06's gap, without excitons, local fields, phonons or spin–orbit coupling", "program": "dft", "known_error": "We have no test on magnets, and in our tests on 54 other crystals with direct gaps over 1.2 eV, it missed the refractive index measured below the gap by 3% on average."}, "notes": ["Those differ slightly, which adds to the error of any difference between the runs, and can by itself fail a check.", "In a magnet one shift for all transitions is crude, and those within an ion's own shell, which colour many such crystals, are missing.", "The onsets share the error of HSE06's gap. In our tests on 44 magnetic insulators of 3d metals, HSE06 missed the measured gap, mostly an edge of absorption, by 0.7 eV on average, and was usually too wide.", "The remaining notes are on the crystal's structure and ground state.", "In our tests on oxides, the gap in r²SCAN with a U missed measured ones by 0.5 eV on average, and was about as often too wide as too narrow.", "r²SCAN+U can choose the wrong magnetic order, or give one to a crystal that really has none.", "With a U, an order of the d orbitals can distort a crystal far more than it really does."], "caution": "Some of these results are doubtful; see the notes after them.", "structure": {"cell": {"a": 5.286, "b": 5.332, "c": 5.591, "alpha": 91.9, "beta": 116.69, "gamma": 119.45}, "sites": [["Zn", "1a", 0, 0, 0], ["Fe", "1a", 0.4547, 0.7175, 0.178], ["Sn", "1a", 0.0335, 0.5078, 0.5464], ["Sn", "1a", 0.4326, 0.2068, 0.645], ["O", "1a", 0.2329, 0.797, 0.3567], ["O", "1a", 0.2347, 0.9177, 0.8388], ["O", "1a", 0.527, 0.601, 0.8465], ["O", "1a", 0.5495, 0.4022, 0.3572], ["O", "1a", 0.9176, 0.3042, 0.8366], ["O", "1a", 0.9525, 0.1221, 0.3519]], "relaxed_in": "r²SCAN+U (U = 2.5 eV on Fe)", "starting_structure": "a calculated one, made by putting other elements into a structure from the Materials Project or the Crystallography Open Database and relaxing it with the learned potential PET-OMat"}, "values": {"refractive_index_at_long_wavelengths": 2.03, "electronic_permittivity": 4.11, "refractive_index_at_589_nm": 2.08, "refractive_index_at_589_nm_by_polarisation": {"nearly perpendicular to the ab plane": 2.05, "at 11° from b": 2.1, "at 20° from a": 2.1}, "birefringence_at_long_wavelengths": 0.036, "birefringence_at_589_nm": 0.053, "abbe_number": null, "onset_of_direct_absorption_at_1_per_μm_eV": 3.11, "onset_above_band_gap_eV": 1.96, "onset_of_direct_absorption_at_10_per_μm_eV": 4.17, "direct_absorption_at_589_nm_per_μm": 0.24, "efficiency_of_an_ideal_solar_cell_0.5_μm_thick_by_direct_absorption_percent": 7.3}, "ground_state": {"method": "r²SCAN+U", "program": "dft", "energy_above_hull_meV_per_atom": 42, "magnetic_order": "antiferromagnetic", "kind_of_order_is_decided_in_this_method": false}, "notes_on_the_results": {"notes": ["Every transition is moved up by 0.47 eV, which makes the least direct gap 1.15 eV, as in HSE06. That is also its band gap, to within 0.02 eV.", "The transition across r²SCAN+U's least direct gap is weak: its Kane energy 2|p|²/m is 0.06 eV, as a mean over polarisations. The first transition at that point whose mean Kane energy is 1 eV or more lies 2.33 eV higher.", "Direct absorption that is under 1 per μm, but can still matter in a thick piece, begins at the least direct gap of 1.15 eV.", "Some polarisation reaches 1 per μm at 2.96 eV, and at 3.22 eV all of them do, a spread of 0.26 eV. The first polarisation lies at 25° from b and the last at 28° from a, 89° apart.", "Up to 8 eV, the mean ε₂, smoothed, has a peak of 3.2 at 7.4 eV.", "Light of 589 nm lies above the direct gap, so the index there is the real part of a complex one, which we haven't tested and which can change fast with the wavelength. The mean index rises by 0.0497 from 656 to 486 nm, for an Abbe number of 21.8, which doesn't count, since the crystal absorbs at or near those wavelengths.", "Sunlight (AM1.5G) offers 42.6 mA/cm² above the band gap of 1.15 eV, of which a film 500 nm thick on a mirror, with no reflection at its front, absorbs 9.7. With only the radiative loss of a perfect absorber with that gap, a film's efficiency would be 7.3%.", "The remaining notes are on the crystal's structure and ground state.", "The crystal's relaxation began in space group R3 with 10 atoms in the primitive cell, and didn't keep that symmetry.", "The lowest calculated mixture of competing phases rests on the fitted energy of Fe, with which that metal's compounds are usually off by 0.1 eV for each of its atoms, and seldom by over 0.3. Alloys and other metal-rich compounds of Fe are left out in r²SCAN+U, and one of them might lower the mixture.", "The magnetic order is undecided, since the lowest states are too close to rank with confidence.", "The gap depends on the order: in r²SCAN+U and on the same k-points, another state, with a net moment of 4.0 μB per formula unit, has a gap that is 0.08 eV narrower."]}, "run_times": {"this_property": ["HSE06 single point with band energies (20 atoms, 32 k-points, bands at 2 k-points, spin-polarised): 92 s on 16 vCPUs (AMD EPYC).", "PBEsol+U single point, 2 runs (20 atoms, 12 k-points, spin-polarised): 14 to 17 s each on 4 vCPUs (AMD EPYC).", "PBEsol+U search for the lowest filling of the orbitals (20 atoms, 12 k-points, spin-polarised, light settings): 59 s on 4 vCPUs (AMD EPYC).", "HSE06 single point with band energies (20 atoms, 32 k-points, bands at 2 k-points, spin-polarised): 9.6 min on 16 vCPUs (AMD EPYC).", "r²SCAN+U single point with independent-particle optics, 2 runs (20 atoms, 196 k-points, spin-polarised): 2.0 min (1 k-point for the optics, 36 empty bands) and 35 min (64 empty bands) on 16 vCPUs (AMD EPYC).", "Together these used 13 vCPU-hours."]}}